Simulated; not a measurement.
{"step": "AlCl3* → AlCl2* + Cl*", "face": "Ni(111)", "about": "Part of a network of reactions for the thermal atomic layer deposition of Ni on itself. The slab was cut from the crystal at rev-vdW-DF2's lattice (a = 3.497 Å), and is 6.1 Å thick, with its lowest 50% of atoms held. It's a magnet in rev-vdW-DF2, with up to 0.7 μB on an atom, and the learned potentials that proposed its structures take no spin. In rev-vdW-DF2's tests of this slab with Cl, CO and an adatom, a finer k-mesh than the energies' moved an energy of adsorption by up to 0.01 eV (0.8%), a wider cell (where the site was the same) by 0.007 eV (0.4%), and more held layers by 0.01 eV (0.6%), where the percentages are of those energies' mean size. r²SCAN+rVV10 makes the clean slab a stronger magnet than rev-vdW-DF2 does (0.81 μB an atom against 0.65), and can stand apart on it: counted from CH₄ and H₂, it puts a C atom 0.48 eV higher, against at most 0.13 on the pure metals without spin.", "method": "Plane-wave PAW DFT in our DFT code. rev-vdW-DF2 made the structures and vibrations, from starts that learned potentials proposed, and r²SCAN+rVV10, optB88-vdW and RPBE are single points on those structures. optB88-vdW is close kin to rev-vdW-DF2, so their agreement shows little, and RPBE has no dispersion, so it binds large fragments too weakly. A star marks what is adsorbed. Each fragment is alone in its cell on a clean face, where a film that grows is crowded and rough. Energies are electronic, with no zero-point energy unless they say so. The slab is Ni64, with its lowest 32 atoms held, in a cell of 0.85 nm² by 22.5 Å, with a dipole correction. Its k-mesh is 2×2 shifted for structures and 3×3 shifted for energies, which are extrapolated from a Gaussian smearing of 0.2 eV. Each energy had a search for lower electronic states. rev-vdW-DF2's also tested for a magnet, and the other methods have spin only where it found one. Wavenumbers are with the slab held still, so by the reduced mass the stretch of a bond to one of its atoms is too low, by up to about half where that atom is much the lighter. Reactants and products are each at their lowest found, and apart, from runs that aren't among those timed here. For a metal complex that any cycle doses, a whole silane, H2, O2, O3 and N2O, that is only among the forms in which it lands from the gas. Free molecules and solids were relaxed in rev-vdW-DF2 too, in cells and meshes of their own, and each method has one cutoff for them and the slab. Atoms count as bonded within 1.22 times the sum of their covalent radii plus 0.1 Å, and hollows of different stacking aren't told apart.", "search": "The learned potential PET-MAD began 18 scans and 40 guesses with the bonds half made, and refined the lowest, which it also tried at 24 other places. Another learned potential climbed from 32 copies of the lowest tops. DFT tried 4 of the lowest paths, and a lower one may exist. Moves between sites and conformers are taken to be faster than the step. One calculator jumped between all these structures, which is the likely cause of any warning on its trajectory's energy.", "known_errors": ["Against 15 barriers of small molecules on Ru, Rh, Ir and NiAl, derived from measurements (three are those of functionals that match molecular beams, one of them RPBE), the mean absolute error was 0.41 eV (46% of the mean size) in rev-vdW-DF2, 0.50 (55%) in r²SCAN+rVV10, 0.35 (39%) in optB88-vdW and 0.16 (18%) in RPBE. On average rev-vdW-DF2 put the 7 from the gas 0.56 eV (77%) too low, the 5 splittings on the surface 0.29 eV (31%) too low and the 3 recombinations 0.28 eV (22%) too high. In rev-vdW-DF2, 29 differences between them of over 0.2 eV (0.87 on average) were 58% off, and 86% had the right sign. So rev-vdW-DF2 missed our pass mark (0.2 eV and 25%, with differences under 50% off and 85% right in sign). RPBE met it. Trends between faces are barely tested. No measured case had a halogen, a precursor or a large ligand, or was on Mo or a silicide.", "In all 26 whole reactions that were checked against tabulated enthalpies (of metal halides, carbonyls and RuO₄), all four methods put the way from the gaseous precursor to the film too far uphill, by a mean 1.6 to 1.9 eV a molecule (47% to 57% of the mean size). Their spread doesn't show this error, and how it's shared among the steps is unknown.", "A random 162 steps were searched again on PET-MAD alone, about three times as hard and from another seed. In rev-vdW-DF2 its top was over 0.1 eV lower (about 14% of a typical barrier) in 24, and that much higher in 11. Only 10 of the lower ones were converged saddles that lead to the products, and those were at most 0.5 eV lower.", "As a test of the program alone, VASP made r²SCAN+rVV10 single points on the same structures for 1099 steps of smaller fragments without spin. Its barriers differed from our DFT code's by a mean 0.004 eV (0.6% of their mean size), and by at most 0.03."], "outcome": "The top is a saddle that was converged on DFT's forces, with a negative curvature along its mode. DFT relaxations from its two sides gave the structures before and after it. Those could stop at 0.05 eV/Å, so either may be a shelf and no true minimum. It's the highest point of a path of several stages, not all of which DFT followed. This stage only stretches the bond past its limit, and the step then ends over a later saddle, 0.01 eV lower in rev-vdW-DF2.", "top_above_the_reactants_eV": {"rev-vdW-DF2": 0.01, "r²SCAN+rVV10": 0.0, "optB88-vdW": 0.03, "RPBE": 0.05, "range": "0.05 eV, of values near zero (0.03 eV without RPBE)"}, "top_above_the_free_molecule_eV": {"rev-vdW-DF2": -1.81, "r²SCAN+rVV10": -2.25, "optB88-vdW": -1.82, "RPBE": -0.63, "range": "1.62 eV, 100% of their mean size (0.44 eV without RPBE)", "signs": "agree"}, "reaction_energy_eV": {"rev-vdW-DF2": -0.24, "r²SCAN+rVV10": -0.22, "optB88-vdW": -0.19, "RPBE": -0.17, "range": "0.07 eV, 34% of their mean size (0.05 eV without RPBE)", "signs": "agree"}, "rates": {"about": "By transition-state theory, at kT/h over the highest in free energy of the top and the two sides, with no tunnelling, diffusion or count of equivalent paths. Where two fragments meet, a constant is per site, and is to be multiplied by both coverages. The adsorbate's atoms vibrate harmonically on a rigid slab, with imaginary modes and those under 50 cm⁻¹ raised to that, which understates the entropy of what is loosely bound.", "°C": [200, 300, 400], "forward": {"rev-vdW-DF2_zero_point_change_to_the_top_eV": -0.01, "rev-vdW-DF2_prefactor_over_the_top_at_300_°C_per_s": "1.7e+12", "log10_rate_constant_per_s": {"rev-vdW-DF2": [12.1, 12.2, 12.2], "r²SCAN+rVV10": [12.2, 12.2, 12.2], "optB88-vdW": [12.0, 12.0, 12.1], "RPBE": [11.8, 11.9, 11.9], "range": [0.4, 0.3, 0.3], "range_without_RPBE": [0.2, 0.2, 0.1]}}, "backward": {"rev-vdW-DF2_zero_point_change_to_the_top_eV": 0.0, "rev-vdW-DF2_prefactor_over_the_top_at_300_°C_per_s": "1.8e+12", "log10_rate_constant_per_s": {"rev-vdW-DF2": [9.6, 10.0, 10.4], "r²SCAN+rVV10": [9.9, 10.3, 10.6], "optB88-vdW": [10.0, 10.4, 10.7], "RPBE": [10.0, 10.4, 10.7], "range": [0.4, 0.4, 0.3], "range_without_RPBE": [0.4, 0.4, 0.3]}}, "from_the_gas": {"about": "Of an ideal gas that is trapped at every collision, and then either leaves or takes this step, on 15 sites a nm².", "collisions_per_site_and_s_at_10_Pa": [7000.0, 6400.0, 5900.0], "log10_chance_per_collision": {"rev-vdW-DF2": [0.0, 0.0, 0.0], "r²SCAN+rVV10": [0.0, 0.0, 0.0], "optB88-vdW": [0.0, 0.0, 0.0], "RPBE": [0.0, 0.0, -0.1], "range": [0.0, 0.0, 0.1], "range_without_RPBE": [0.0, 0.0, 0.0]}}}, "in_rev-vdW-DF2": {"apart": {"AlCl3*": "Al to 3 Ni; Cl to 1 Ni (×2)", "AlCl2*": "Al to 4 Ni; Cl to 1 Ni", "Cl*": "Cl to 3 Ni"}, "along_the_path": {"before": {"eV_against_the_top_on_the_structures_mesh": -0.01, "parting_Al1–Cl4_Å": 2.26, "bonded": "Al to 3 Ni; Cl to 1 Ni (×2)"}, "top": {"eV_against_the_top_on_the_structures_mesh": 0.0, "parting_Al1–Cl4_Å": 2.34, "bonded": "Al to 3 Ni; Cl to 1 Ni (×2)"}, "after": {"eV_against_the_top_on_the_structures_mesh": -0.11, "parting_Al1–Cl4_Å": 3.09, "bonded": "Al to 3 Ni; Cl to 1 Ni; Cl to 3 Ni"}}, "at_the_top": {"bonds_to_the_slab_Å": {"Al1–Ni(s)": [2.36, 2.51, 2.79], "Cl3–Ni(s)": [2.35], "Cl4–Ni(s)": [2.34]}, "own_bonds_Å": {"Al1–Cl2": 2.11, "Al1–Cl3": 2.24, "Al1–Cl4": 2.34}, "bader_charge_e": 0.09, "bader_charges_e": {"Al1": 2.19, "Cl2": -0.78, "Cl3": -0.68, "Cl4": -0.64}, "work_function_eV": {"clean": 5.33, "with_it": 5.75}, "d_band_centre_of_the_bonded_atoms_when_clean_eV": -1.46, "moment_of_the_cell_μB": {"clean": 41.45, "with_it": 40.95}, "largest_move_of_a_slab_atom_Å": 0.14, "wavenumbers_cm-1": "11i 32 33 63 105 115 142 160 220 282 357 519", "structure_Å": "Al1 0.00 0.00 2.07; Cl2 -1.02 -0.99 3.63; Cl3 0.22 2.19 2.48; Cl4 2.24 -0.68 2.20; Ni(s) -1.05 -0.18 -0.03; Ni(s) 1.47 -0.18 0.05; Ni(s) 0.20 2.00 0.14"}}, "doubts": ["Some of these results are doubtful; see the notes after them."], "notes_on_the_results": {"doubts": ["On PET-MAD the molecule broke as it landed in 74 of 112 tries, so it probably also has a faster way to split than this one."]}, "run_times": ["a search for a fragment's poses with the learned potential PET-MAD (68 atoms): 1,200 s on 16 vCPUs (Intel Xeon).", "a search for a step's saddles with the learned potential PET-MAD (68 atoms): 533 s on 16 vCPUs (Intel Xeon).", "rev-vdW-DF2 search for a saddle and its ends in our DFT code, with the learned potential PET-MAD choosing the steps, 6 runs (68 atoms): 472 to 4,845 s each on 16 vCPUs (AMD EPYC, Intel Xeon).", "rev-vdW-DF2 relaxation of a slab in our DFT code (64 atoms): 78 s on 16 vCPUs (AMD EPYC).", "rev-vdW-DF2 single point on a slab in our DFT code, with a search for lower electronic states, 3 runs (64 to 68 atoms): 145 to 212 s each on 16 vCPUs (AMD EPYC, Intel Xeon).", "r²SCAN+rVV10 single point on a slab in our DFT code, with a search for lower electronic states, 2 runs (64 to 68 atoms): 370 to 550 s each on 16 vCPUs (AMD EPYC, Intel Xeon).", "optB88-vdW single point on a slab in our DFT code, with a search for lower electronic states, 2 runs (64 to 68 atoms): 158 to 319 s each on 16 vCPUs (AMD EPYC, Intel Xeon).", "RPBE single point on a slab in our DFT code, with a search for lower electronic states, 2 runs (64 to 68 atoms): 104 to 316 s each on 16 vCPUs (AMD EPYC, Intel Xeon).", "searches for saddles and their ends with a learned potential, and not DFT (68 atoms): 15 s on one shared H100.", "rev-vdW-DF2 force constants of an adsorbate by finite differences in our DFT code (68 atoms): 863 s on 16 vCPUs (Intel Xeon)."]}